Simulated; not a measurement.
{"formula": "AgCuSnSe4", "space_group": "Imma", "property": "electric field gradients and quadrupole couplings", "method": {"name": "r²SCAN", "program": "dft", "known_error": "In our tests on 74 crystals, none a known magnet or with a U, 83 quadrupole couplings lay typically 10% from the measured ones, but small ones can be far off, and in four salts with nearly degenerate d orbitals Fe's Mössbauer splittings were mostly 1.6 to 3 times too large."}, "notes": ["The gradients are for atoms at rest. Vzz is the tensor's principal value of largest size. A coupling is the size of eQVzz/h, for the isotope's tabulated quadrupole moment Q (Stone, IAEA, INDC(NDS)-0833, 2021). A site's number counts its element's sites in the structure's order.", "Spin–orbit coupling is left out, which can move the gradients at and beside Sn. In our tests it moved some heavy elements' by next to nothing, and Bi's in Bi₂Se₃ by over half.", "The gradients are those of the magnetic state, whose order, uneven filling of the orbitals or slight distortion can give a site a gradient or an asymmetry that the structure's symmetry forbids. Where it makes a site's atoms differ, the largest is given. An NQR line leaves out the hyperfine field of that order, which would split it."], "caution": "Some of these results are doubtful; see the notes after them.", "structure": {"cell": {"a": 7.714, "b": 7.979, "c": 10.671}, "sites": [["Ag", "4e", 0, 0.25, 0.6456], ["Cu", "4c", 0.25, 0.25, 0.25], ["Sn", "4a", 0, 0, 0], ["Se", "8h", 0, 0.0348, 0.248], ["Se", "8i", 0.2423, 0.25, 0.0149]], "relaxed_in": "r²SCAN", "starting_structure": "a calculated one from the Alexandria database"}, "values": {"sites": {"Ag": {"Vzz_1e21_V_per_m2": -4.05, "asymmetry": 0.67}, "Cu": {"Vzz_1e21_V_per_m2": 2.79, "asymmetry": 0.1, "Vzz_axis": "towards a neighbouring Se", "isotope": "63Cu", "quadrupole_coupling_size_MHz": 14.8, "highest_NQR_line_MHz": 7.43}, "Sn": {"Vzz_1e21_V_per_m2": -6.32, "asymmetry": 0.25}, "Se1": {"Vzz_1e21_V_per_m2": -6.37, "asymmetry": 0.98}, "Se2": {"Vzz_1e21_V_per_m2": -6.81, "asymmetry": 0.52}}}, "ground_state": {"method": "r²SCAN", "program": "dft", "energy_above_hull_meV_per_atom": 90, "magnetic_order": "antiferromagnetic", "kind_of_order_is_decided_in_this_method": false}, "notes_on_the_results": {"notes": ["Among the atoms of Cu, Vzz lies along 2 different directions.", "By Löwdin's projections, Cu's d orbitals hold 9.57 electrons, and dxy + dx²−y² − (dxz + dyz)/2 − dz² is +0.08, with z along the axis of Vzz. These counts move charge from anions to cations, so they compare only between sites with like neighbours, and to about 0.03 electron. A positive imbalance makes Vzz more positive, but uneven p orbitals, which aren't counted, often outweigh it.", "At Ag, Sn, Se1 and Se2, a coarser mesh of k-points may change the gradient by up to a quarter, or by 0.04 × 10²¹ V/m² where it is small.", "Where the asymmetry is near 1, Vzz's sign and axis say little.", "The remaining notes are on the crystal's structure and ground state.", "Started from a learned potential's guess instead, DFT relaxes the crystal into another form, with space group Imma and 24.20 Å³ per atom, which is 13 meV per atom lower, and which the energy above the hull doesn't count.", "Only some starts reach its moments, and DFT often gives such a metal moments that the real one lacks, so this one's may not be real."]}, "run_times": {"this_property": ["r²SCAN single point with electric field gradients, 2 runs (28 atoms, spin-polarised): 1.7 min (150 k-points) and 1.8 min (96 k-points) on 16 vCPUs (Intel Xeon).", "r²SCAN single point (28 atoms, 150 k-points, spin-polarised): 2.9 min on 16 vCPUs (Intel Xeon).", "Together these used 1.7 vCPU-hours."]}}